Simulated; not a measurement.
{"formula": "BaMgCoF6", "space_group": "C2/c", "property": "magnetic ground state among collinear orders", "method": {"name": "r²SCAN+U (U = 2.3 eV on Co)", "program": "dft", "known_error": "On oxides and halides with a U in our tests, it told rightly whether a magnet has a net moment or is an antiferromagnet in 158 of 184, missed measured ordered moments by 0.3 μB on average, and gave an order to 10 of 11 that really have none. Its competing phases and elements may have used one too. Put on one zero, their energies agreed within 0.13 meV per atom in nine of ten, but about one magnetic run in fifty ended in another state."}, "notes": ["The moments are spins alone, and a site's is that within a sphere whose radius is about 0.4 of its atom's shortest bond.", "The crystal's structure is within 0.1 Å of space group P-31c.", "In our tests on five chlorides and bromides, the gap in r²SCAN with a U was up to 1.5 eV too narrow. We have tested no fluoride, whose gap may be several eV too narrow.", "With a U, an order of the d orbitals can distort a crystal far more than it really does."], "caution": "Some of these results are doubtful; see the notes after them.", "structure": {"cell": {"a": 5.33, "b": 9.277, "c": 11.127, "beta": 90.07}, "sites": [["Ba", "4a", 0, 0, 0], ["Mg", "4e", 0, 0.3344, 0.25], ["Co", "4e", 0, 0.667, 0.25], ["F", "8f", 0.1167, 0.4964, 0.3524], ["F", "8f", 0.1815, 0.1906, 0.3508], ["F", "8f", 0.1936, 0.1864, 0.8503]], "relaxed_in": "r²SCAN+U (U = 2.3 eV on Co)", "starting_structure": "a calculated one from the Alexandria database"}, "values": {"magnetic_order": "ferromagnetic", "kind_of_order_is_decided_in_this_method": false, "net_moment_μB_per_formula_unit": 3.0, "magnetisation_T": 0.25, "site_moments_μB": {"Co": 2.64}, "list_of_orders": [{"order": "spins opposed in none of the Co–Co pairs at 5.33 Å, all at 5.35 Å and 1/3 at 6.36 Å", "energy_meV_per_magnetic_atom": -0.1}, {"order": "spins opposed in none of the Co–Co pairs at 5.33 Å, all at 5.35 Å and half at 6.36 Å", "energy_meV_per_magnetic_atom": 0.0}, {"order": "spins opposed in all of the Co–Co pairs at 5.33 Å, half at 5.35 Å and 1/3 at 6.36 Å", "energy_meV_per_magnetic_atom": 0.0}, {"order": "spins opposed in none of the Co–Co pairs at 5.33 Å, all at 5.35 Å and 2/3 at 6.36 Å", "energy_meV_per_magnetic_atom": 0.0}, {"order": "parallel spins", "energy_meV_per_magnetic_atom": 0}]}, "ground_state": {"method": "r²SCAN+U", "program": "dft", "energy_above_hull_meV_per_atom": 30}, "notes_on_the_results": {"notes": ["By their coarse meshes of k-points, the list's energies can be several meV off.", "The lowest orders that were compared lie within 1 meV per magnetic atom of each other, so in this method the crystal would order only below about 10 K, if at all, unless other pairs of spins couple more strongly.", "The crystal's relaxation began in space group P-31c with 18 atoms in the primitive cell, and didn't keep that symmetry.", "The magnetic order is undecided, since the lowest states are too close to rank with confidence. One of them has opposed spins and no net moment, and the values are for another.", "This is the lowest state found from 11 collinear starts. The list's distances and energies, per Co, are from rougher runs with fewer k-points, on the structure relaxed from parallel spins. The differences below zero are too small for those runs to tell, and weren't followed up. The list leaves out further states, from 0.0 up.", "The electrons with a U may settle in several states, and this is the lowest that a search found in this cell. The orbitals with a U have less symmetry than the starting structure, and the atoms were free to follow. A run that starts from free atoms' orbitals, with high parallel spins, ends instead in a metal. That lies 110 meV per atom above the lowest state that a search of the orbitals finds, with both on a starting guess that a learned potential had relaxed and DFT hadn't."]}}